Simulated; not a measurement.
{"formula": "SrCaTi2Ge2O10", "space_group": "P2_1", "property": "dielectric response", "method": {"name": "r²SCAN perturbation theory, at 0 K", "program": "dft", "known_error": "In our tests against measurements, in r²SCAN, electronic permittivities under 5, in transition metals' compounds, were typically 10% off (4 crystals), and static ones from 20 to 40 were 16% off (20, mostly measured at room temperature)."}, "notes": ["The indices and the reflectance, at normal incidence, hold well below the gap and above the vibrations, and the polarisability is by Clausius and Mossotti's relation. A single permittivity is a mean over directions, and the single index and the reflectance follow from the mean electronic permittivity. The principal indices are listed lowest first, and the birefringence is their spread.", "Tensors have x along a and y in the plane of a and b, and a Born tensor is that of the atom at its site's listed position, with a row for each direction of the field. An element's sites are numbered in the structure's order.", "The listed frequencies are harmonic, at Γ and transverse, with each degenerate set given once. Stability away from Γ wasn't calculated.", "The static permittivity is for a cell that keeps its shape, so it leaves out any part from a piezoelectric strain.", "The remaining notes are on the crystal's structure and ground state.", "In a wide-gap oxide of Ti, V, Nb, Ta, Mo or W, the gap in r²SCAN is typically 0 to 15% below the measured edge of absorption, by our tests."], "caution": "Some of these results are doubtful; see the notes after them.", "structure": {"cell": {"a": 6.735, "b": 8.977, "c": 7.19, "beta": 113.66}, "sites": [["Sr", "2a", 0.248, 0, 0.0056], ["Ca", "2a", 0.2493, 0.3458, 0.5018], ["Ti", "2a", 0.2441, 0.6729, 0.7568], ["Ti", "2a", 0.2561, 0.6686, 0.2636], ["Ge", "2a", 0.2511, 0.356, 0.001], ["Ge", "2a", 0.2507, 0.9876, 0.5023], ["O", "2a", 0.05, 0.2383, 0.8344], ["O", "2a", 0.0655, 0.1117, 0.3301], ["O", "2a", 0.1388, 0.8773, 0.6378], ["O", "2a", 0.1596, 0.4618, 0.1558], ["O", "2a", 0.25, 0.604, 0.5], ["O", "2a", 0.2499, 0.7288, 0.9998], ["O", "2a", 0.3424, 0.4627, 0.8467], ["O", "2a", 0.3625, 0.876, 0.3674], ["O", "2a", 0.4363, 0.1136, 0.6704], ["O", "2a", 0.4502, 0.2372, 0.167]], "relaxed_in": "r²SCAN", "starting_structure": "a calculated one from the Materials Project"}, "values": {"static_permittivity": 28.4, "electronic_permittivity": 4.23, "ionic_permittivity": 24.2, "refractive_index": 2.06, "principal_refractive_indices": [1.994, 2.009, 2.164], "birefringence": 0.17, "reflectance_below_the_gap": 0.12, "electronic_polarisability_Å3_per_formula_unit": 24.6, "static_permittivity_tensor": [[26.6, 0, -12.8], [0, 15.5, 0], [-12.8, 0, 43.1]], "electronic_permittivity_tensor": [[4.03, 0, -0.19], [0, 4.04, 0], [-0.19, 0, 4.63]], "born_charges_e": [{"site": "Sr", "mean": 2.5, "tensor": [[2.54, -0.03, 0.14], [0.01, 2.69, 0], [0.14, 0.09, 2.27]]}, {"site": "Ca", "mean": 2.49, "tensor": [[2.53, 0.03, 0.15], [-0.01, 2.66, 0], [0.15, -0.1, 2.27]]}, {"site": "Ti1", "mean": 6.04, "tensor": [[5.62, 0.2, -1.26], [0.62, 4.96, 0.05], [-0.38, 0.84, 7.53]]}, {"site": "Ti2", "mean": 6.06, "tensor": [[5.61, -0.18, -1.24], [-0.6, 5.02, -0.07], [-0.42, -0.84, 7.54]]}, {"site": "Ge1", "mean": 3.67, "tensor": [[3.5, -0.02, 0.77], [0.03, 4.01, 0.01], [-0.12, 0.06, 3.5]]}, {"site": "Ge2", "mean": 3.64, "tensor": [[3.37, 0.05, 0.76], [-0.02, 4.02, -0.01], [-0.22, -0.07, 3.52]]}, {"site": "O1", "mean": -2.37, "tensor": [[-2.98, -0.75, -0.98], [-0.88, -2.15, -0.43], [-0.88, -0.45, -1.98]]}, {"site": "O2", "mean": -2.33, "tensor": [[-2.92, 0.69, -0.86], [0.82, -2.09, 0.36], [-0.87, 0.48, -1.97]]}, {"site": "O3", "mean": -2.22, "tensor": [[-1.86, -0.28, 0.12], [-0.15, -2.77, 0.75], [0.16, 0.8, -2.02]]}, {"site": "O4", "mean": -2.23, "tensor": [[-1.82, 0.25, 0.15], [0.15, -2.81, -0.75], [0.15, -0.78, -2.08]]}, {"site": "O5", "mean": -3.07, "tensor": [[-1.96, -0.1, 1.79], [-0.05, -1.86, 0.11], [1.9, 0.23, -5.39]]}, {"site": "O6", "mean": -3.07, "tensor": [[-1.89, 0.08, 1.86], [0.03, -1.77, -0.09], [1.7, -0.2, -5.54]]}, {"site": "O7", "mean": -2.23, "tensor": [[-1.81, -0.22, 0.16], [-0.11, -2.88, 0.69], [0.12, 0.68, -1.99]]}, {"site": "O8", "mean": -2.23, "tensor": [[-1.85, 0.23, 0.12], [0.12, -2.87, -0.69], [0.11, -0.71, -1.98]]}, {"site": "O9", "mean": -2.31, "tensor": [[-3.02, -0.7, -0.79], [-0.77, -2.05, -0.29], [-0.78, -0.38, -1.85]]}, {"site": "O10", "mean": -2.34, "tensor": [[-3.08, 0.74, -0.9], [0.82, -2.11, 0.35], [-0.78, 0.36, -1.84]]}], "infrared_active_frequencies_cm-1": [53, 69, 87, 96, 99, 124, 127, 129, 137, 140, 142, 144, 150, 159, 161, 165, 181, 183, 185, 187, 199, 206, 207, 211, 224, 227, 231, 233, 239, 241, 245, 247, 252, 261, 266, 274, 278, 279, 284, 288, 297, 301, 301, 309, 316, 317, 322, 331, 340, 342, 343, 363, 369, 380, 382, 386, 392, 412, 417, 419, 434, 435, 436, 440, 447, 447, 448, 469, 470, 475, 480, 510, 513, 533, 548, 676, 691, 696, 701, 704, 708, 719, 727, 735, 736, 744, 793, 805, 813, 829, 843, 873, 884], "permittivity_that_each_adds": [0.0, 1.23, 0.0, 0.0, 0.86, 0.46, 0.8, 0.0, 0.0, 0.0, 0.0, 4.55, 0.0, 1.74, 0.0, 0.09, 0.29, 1.72, 0.01, 0.89, 0.43, 0.01, 0.02, 0.0, 0.33, 0.0, 0.01, 0.05, 0.07, 0.1, 0.01, 0.0, 0.02, 0.02, 1.94, 2.35, 0.65, 0.03, 0.4, 0.41, 0.0, 0.17, 0.1, 0.0, 0.23, 0.01, 0.8, 0.02, 0.0, 0.0, 0.0, 0.31, 0.37, 0.27, 0.05, 0.0, 0.02, 0.0, 0.0, 0.0, 0.0, 0.29, 0.05, 0.23, 0.0, 0.0, 0.01, 0.14, 0.0, 0.24, 0.0, 0.0, 0.5, 0.07, 0.01, 0.32, 0.16, 0.01, 0.0, 0.13, 0.03, 0.0, 0.0, 0.0, 0.11, 0.0, 0.0, 0.0, 0.0, 0.0, 0.0, 0.0, 0.0], "other_optical_frequencies_cm-1": [], "highest_polar_longitudinal_frequency_cm-1": 886}, "ground_state": {"method": "r²SCAN", "program": "dft", "energy_above_hull_meV_per_atom": 0, "magnetic_order": "none"}, "notes_on_the_results": {"notes": ["The k-mesh may be coarse for the vibrations. It wasn't refined further, since a small error in their forces would change the static permittivity by under 4%.", "Of the 24.2 that the ions add to the mean permittivity, 4.55 comes from the vibration at 144 cm⁻¹ (kinetic energy 57% Ti, 14% Sr and 13% O), 2.35 from that at 274 cm⁻¹ (71% O and 20% Ti) and 1.94 from that at 266 cm⁻¹ (55% O, 25% Ti and 15% Ca). The lowest vibration that adds 0.1 or more is at 69 cm⁻¹ (68% Sr and 19% O), and adds 1.23. The polar vibrations' mean frequency, weighted by what each adds and taken over inverse squares, is 161 cm⁻¹.", "The lowest optical vibration's kinetic energy is 76% Sr and 11% O, and the highest one's 92% O."]}, "run_times": {"this_property": ["r²SCAN DFPT Γ-point phonons, permittivity and Born charges with their ground state (32 atoms, 24 k-points, further k-points of its own for the field's response): 8.3 min on 4 vCPUs (AMD EPYC 9R45)."]}}